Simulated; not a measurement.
{"formula": "CeSbTe", "space_group": "P4/nmm", "property": "Bader charges", "method": {"name": "r²SCAN+rVV10, with Bader's analysis of the density", "program": "our DFT code", "known_error": "In our tests on over 100 crystals, our DFT code's and VASP's mean charges of an element differed by 0.01 e in the median, and by about 0.3 e at most, in perchlorates, where our DFT code's match a calculation with all the electrons."}, "notes": ["A Bader charge is not an oxidation state: in a salt it's usually smaller, and in an alloy it also counts how the atoms share the space.", "Our own script averages the atoms' charges, and gives any maximum of the density on a bond between two like atoms of a non-metal or metalloid to those atoms.", "Electrons between the atoms, as in an electride, count as an atom's unless the density has a maximum there.", "The values leave out spin–orbit coupling.", "The remaining notes are on the crystal's structure and ground state.", "r²SCAN leaves the 4f electron of trivalent Ce at the Fermi level, which can make an insulator a metal. A partly filled 4f shell has several states in r²SCAN, and a calculation can end in one that is up to 0.1 eV per atom above the lowest.", "r²SCAN+rVV10 can give a metal moments that are too large, or that the real one lacks, and can choose the wrong order."], "caution": "The crystal's structure or ground state is in some doubt; see the notes after the results.", "values": {"mean_charges_e": {"Ce": 1.6, "Sb": -0.52, "Te": -1.08}, "mean_basin_volumes_Å3": {"Ce": 21.5, "Sb": 30.7, "Te": 37.4}}, "structure": {"origin_choice": 2, "cell": {"a": 4.364, "c": 9.408}, "sites": [["Ce", "2c", 0.25, 0.25, 0.2759], ["Sb", "2a", 0.75, 0.25, 0], ["Te", "2c", 0.25, 0.25, 0.6285]], "relaxed_in": "r²SCAN+rVV10", "starting_structure": "a calculated one from the Materials Project"}, "ground_state": {"method": "r²SCAN+rVV10", "program": "our DFT code", "energy_above_hull_meV_per_atom": 0, "magnetic_order": "antiferromagnetic", "kind_of_order_is_decided_in_this_method": false}, "notes_on_the_results": {"notes": ["The remaining notes are on the crystal's structure and ground state.", "The magnetic order is undecided, since the states that were compared may fill their orbitals differently."]}, "run_times": {"this_property": ["Our DFT code, r²SCAN+rVV10 single point with Bader charges (12 atoms, 240 k-points, spin-polarised): 36 s on 16 vCPUs (AMD EPYC)."]}}